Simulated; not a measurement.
{"series": "Permittivity and gap: rutile TiO₂ with 1 Sr for Ti in 8 formula units, made neutral, in the lowest arrangement found, stress-free", "what_changes": "what makes it neutral", "about": "These values are gathered from the members' own records, and the series may have further members that aren't given here. A pair of members is compared in the methods that have both. The methods disagree on it if two put it in opposite orders, each by more than any stated margin, and it's otherwise too close to tell if one is within that margin. Signs are counted likewise. A percentage is null where the mean size is within the margin. Agreement between methods doesn't show that they're right.", "quantities": [{"quantity": "1000 over the mean static permittivity", "methods_and_checks": ["DFT in VASP at 0 K, in small ordered cells, from structures that the learned potential PET-MAD proposed. Each functional has its own relaxations. A ferroelectric cell's permittivity is that of one frozen domain. So a dopant or strain that makes it more polar can lower it here, and yet raise it at room temperature, by bringing the Curie point nearer. No such permittivity has a check against measurements. Of the checks against measurements that bear on such cells, r²SCAN+rVV10 passed 1 and missed 3, as the members' records say. It missed the check of changes with doping and alloying. A doped cell is one arrangement in one shape of cell, either of which can decide the sign of a change. Undoped rutile TiO₂ is much too soft here. Its permittivity in r²SCAN+rVV10 is about 270 along a and 440 along c, against a measured 90 and 167 at room temperature, and 115 and 251 at 4 K (Samara and Peercy). So it probably turns polar too readily with strain or dopants. In PBEsol even the stress-free crystal distorts, by its vibration at (½, ½, ¼), which the real one doesn't."], "members": [{"member": "1 O vacancy", "note": "By formal charges, its ions' shifts give a polarisation in µC/cm² of 3.5 in r²SCAN+rVV10, 3.4 in PBEsol and 3.5 in the LDA. In the LDA a direction is too flat to resolve, so the value may be as low as 0. Its own record lists a doubt.", "r²SCAN+rVV10": 35.5, "PBEsol": 33.7, "LDA": 31.5}, {"member": "2 F for O", "note": "By formal charges, its ions' shifts give a polarisation in µC/cm² of 4.9 in r²SCAN+rVV10, 4.7 in PBEsol and 4.4 in the LDA. Its own record lists a doubt.", "r²SCAN+rVV10": 29.6, "PBEsol": 28.1, "LDA": 31.1}, {"member": "2 Ta for Ti", "note": "As the cell repeats, its added Ta and Sr atoms form an endless network of sites under 4.7 Å apart, with the arrangement that is lowest in r²SCAN+rVV10 and the LDA. As the cell repeats, its added Ta and Sr atoms form endless rows of sites under 4.7 Å apart, with the arrangement that is lowest in PBEsol. By formal charges, its ions' shifts give a polarisation in µC/cm² of 16.5 in r²SCAN+rVV10, 16 in PBEsol and 14.9 in the LDA. The rutile cell ends in another form in PBEsol than in r²SCAN+rVV10 and the LDA, so their values are for different structures, in which some distances differ by about 2.0 Å or more, even at one volume. Its own record lists a doubt.", "r²SCAN+rVV10": 12.6, "PBEsol": 29.9, "LDA": 13.6}, {"member": "2 interstitial H", "note": "By formal charges, its ions' shifts give a polarisation in µC/cm² of 3.3 in r²SCAN+rVV10, 4.5 in PBEsol and 7.7 in the LDA. The rutile cell ends in another form in PBEsol than in the LDA, so their values are for different structures, in which some distances differ by about 0.6 Å or more, even at one volume. Its own record lists a doubt.", "r²SCAN+rVV10": 24.1, "PBEsol": 25.3, "LDA": 20.8}], "agreement": {"margin": 0.5, "all methods": {"on_each_member's_sign": {"agree": 4, "disagree": 0}, "on_each_pair's_order": {"agree": 3, "disagree": 2, "too_close_to_tell": 1}}, "PBEsol against r²SCAN+rVV10": {"on_each_member's_sign": {"agree": 4, "disagree": 0}, "on_each_pair's_order": {"agree": 4, "disagree": 2}, "mean_difference": 3.8, "mean_absolute_difference_as_percent_of_the_mean_size": 21.4, "mean_absolute_difference_in_changes_between_members_as_percent_of_their_mean_size": 80.9}, "LDA against r²SCAN+rVV10": {"on_each_member's_sign": {"agree": 4, "disagree": 0}, "on_each_pair's_order": {"agree": 5, "disagree": 0, "too_close_to_tell": 1}, "mean_difference": -1.2, "mean_absolute_difference_as_percent_of_the_mean_size": 9.6, "mean_absolute_difference_in_changes_between_members_as_percent_of_their_mean_size": 28.0}}}, {"quantity": "the permittivity between fields of ±1 MV/cm along the most polarisable axis", "methods_and_checks": ["DFT in VASP at 0 K, in small ordered cells, from structures that the learned potential PET-MAD proposed. Each functional has its own relaxations. Of the checks against measurements that bear on such cells, r²SCAN+rVV10 passed none and missed 1, as the members' records say. A doped cell is one arrangement in one shape of cell, either of which can decide the sign of a change."], "members": [{"member": "1 O vacancy", "note": "Its own record lists a doubt.", "r²SCAN+rVV10": 27.9, "PBEsol": 29.8, "LDA": 30.4}, {"member": "2 F for O", "note": "Its own record lists a doubt.", "r²SCAN+rVV10": 35.3, "PBEsol": 37.0, "LDA": 33.4}, {"member": "2 Ta for Ti", "note": "As the cell repeats, its added Ta and Sr atoms form an endless network of sites under 4.7 Å apart, with the arrangement that is lowest in r²SCAN+rVV10 and the LDA. As the cell repeats, its added Ta and Sr atoms form endless rows of sites under 4.7 Å apart, with the arrangement that is lowest in PBEsol. The rutile cell ends in another form in PBEsol than in r²SCAN+rVV10 and the LDA, so their values are for different structures, in which some distances differ by about 2.0 Å or more, even at one volume. Its own record lists a doubt.", "r²SCAN+rVV10": 98.8, "PBEsol": 35.0, "LDA": 91.2}, {"member": "2 interstitial H", "note": "The rutile cell ends in another form in PBEsol than in the LDA, so their values are for different structures, in which some distances differ by about 0.6 Å or more, even at one volume. Its own record lists a doubt.", "r²SCAN+rVV10": 45.9, "PBEsol": 42.6, "LDA": 55.1}], "agreement": {"margin": 1.3, "all methods": {"on_each_member's_sign": {"agree": 4, "disagree": 0}, "on_each_pair's_order": {"agree": 4, "disagree": 2}}, "PBEsol against r²SCAN+rVV10": {"on_each_member's_sign": {"agree": 4, "disagree": 0}, "on_each_pair's_order": {"agree": 4, "disagree": 2}, "mean_difference": -15.9, "mean_absolute_difference_as_percent_of_the_mean_size": 34.0, "mean_absolute_difference_in_changes_between_members_as_percent_of_their_mean_size": 90.5}, "LDA against r²SCAN+rVV10": {"on_each_member's_sign": {"agree": 4, "disagree": 0}, "on_each_pair's_order": {"agree": 6, "disagree": 0}, "mean_difference": 0.55, "mean_absolute_difference_as_percent_of_the_mean_size": 10.2, "mean_absolute_difference_in_changes_between_members_as_percent_of_their_mean_size": 24.5}}}, {"quantity": "the gap, in eV", "methods_and_checks": ["DFT in VASP at 0 K, in small ordered cells, from structures that the learned potential PET-MAD proposed. Each functional has its own relaxations, but for the hybrids and any G₀W₀, which are on the r²SCAN+rVV10 structures. Of the checks against measurements that bear on such cells, HSE06 passed 1 and missed none, as the members' records say. A doped cell is one arrangement in one shape of cell, either of which can decide the sign of a change."], "members": [{"member": "1 O vacancy", "note": "Its own record lists a doubt.", "r²SCAN+rVV10": 3.04, "PBEsol": 2.66, "LDA": 2.64, "HSE06": 4.27, "dielectric-dependent hybrid": 4.39}, {"member": "2 F for O", "note": "Its own record lists a doubt.", "r²SCAN+rVV10": 2.98, "PBEsol": 2.63, "LDA": 2.61, "HSE06": 4.2, "dielectric-dependent hybrid": 4.3}, {"member": "2 Ta for Ti", "note": "As the cell repeats, its added Ta and Sr atoms form an endless network of sites under 4.7 Å apart, with the arrangement that is lowest in r²SCAN+rVV10 and the LDA. As the cell repeats, its added Ta and Sr atoms form endless rows of sites under 4.7 Å apart, with the arrangement that is lowest in PBEsol. The rutile cell ends in another form in PBEsol than in r²SCAN+rVV10 and the LDA, so their values are for different structures, in which some distances differ by about 2.0 Å or more, even at one volume. Its own record lists a doubt.", "r²SCAN+rVV10": 2.54, "PBEsol": 2.59, "LDA": 2.07, "HSE06": 3.73, "dielectric-dependent hybrid": 3.69}, {"member": "2 interstitial H", "note": "The rutile cell ends in another form in PBEsol than in the LDA, so their values are for different structures, in which some distances differ by about 0.6 Å or more, even at one volume. Its own record lists a doubt.", "r²SCAN+rVV10": 2.98, "PBEsol": 2.64, "LDA": 2.43, "HSE06": 4.19, "dielectric-dependent hybrid": 4.2}], "agreement": {"margin": 0.02, "all methods": {"on_each_member's_sign": {"agree": 4, "disagree": 0}, "on_each_pair's_order": {"agree": 4, "disagree": 0, "too_close_to_tell": 2}}, "PBEsol against r²SCAN+rVV10": {"on_each_member's_sign": {"agree": 4, "disagree": 0}, "on_each_pair's_order": {"agree": 4, "disagree": 0, "too_close_to_tell": 2}, "mean_difference": -0.255, "mean_absolute_difference_as_percent_of_the_mean_size": 9.7, "mean_absolute_difference_in_changes_between_members_as_percent_of_their_mean_size": 86.7}, "LDA against r²SCAN+rVV10": {"on_each_member's_sign": {"agree": 4, "disagree": 0}, "on_each_pair's_order": {"agree": 5, "disagree": 0, "too_close_to_tell": 1}, "mean_difference": -0.448, "mean_absolute_difference_as_percent_of_the_mean_size": 15.5, "mean_absolute_difference_in_changes_between_members_as_percent_of_their_mean_size": 40.7}, "HSE06 against r²SCAN+rVV10": {"on_each_member's_sign": {"agree": 4, "disagree": 0}, "on_each_pair's_order": {"agree": 5, "disagree": 0, "too_close_to_tell": 1}, "mean_difference": 1.21, "mean_absolute_difference_as_percent_of_the_mean_size": 42.0, "mean_absolute_difference_in_changes_between_members_as_percent_of_their_mean_size": 8.7}, "dielectric-dependent hybrid against r²SCAN+rVV10": {"on_each_member's_sign": {"agree": 4, "disagree": 0}, "on_each_pair's_order": {"agree": 5, "disagree": 0, "too_close_to_tell": 1}, "mean_difference": 1.26, "mean_absolute_difference_as_percent_of_the_mean_size": 43.7, "mean_absolute_difference_in_changes_between_members_as_percent_of_their_mean_size": 46.7}}}]}